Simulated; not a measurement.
{"formula": "K2PtCl4", "space_group": "P4/mmm", "property": "infrared spectrum", "method": {"name": "r²SCAN+rVV10, from the harmonic vibrations at Γ and the Born charges, with the response to a field in r²SCAN", "program": "dft", "known_error": "In our tests of r²SCAN on 200 measured infrared and Raman lines of 41 crystals, half of the frequencies were within 1.6% and nine in ten within 7%, soft ones worst, but no intensity was compared with a measurement."}, "notes": ["Only a few kinds of bond are examined in naming a mode's motion, so it may also stretch others.", "The lines are at their harmonic, transverse frequencies. Stability away from Γ wasn't calculated. Intensities are areas, averaged over directions and for a mole of the formula as it's written. A relative one has the largest as 100, and is null where symmetry forbids the line. Brackets give the direction of the field that is absorbed. Only the main shares of the kinetic energy are given.", "The values leave out spin–orbit coupling.", "The remaining notes are on the crystal's structure and ground state.", "In our tests on compounds of Rh, Ir, Pd, Pt or Au with oxygen or a halogen, the gap in r²SCAN+rVV10 was typically 30 to 50% narrower than HSE06's, which may itself be too wide.", "With spin–orbit coupling a gap in r²SCAN+rVV10 is usually too narrow, so it needn't be nearer the real one than the gap without."], "structure": {"cell": {"a": 6.958, "c": 4.045}, "sites": [["K", "2e", 0, 0.5, 0.5], ["Pt", "1a", 0, 0, 0], ["Cl", "4j", 0.2351, 0.2351, 0]], "relaxed_in": "r²SCAN+rVV10", "starting_structure": "a measured one from the Crystallography Open Database"}, "values": {"infrared_active_lines": 6, "strongest_line_cm-1": 315, "its_intensity_km_per_mol": 140, "total_intensity_km_per_mol": 441, "highest_polar_longitudinal_frequency_cm-1": 326, "lines": [{"frequency_cm-1": 90, "symmetry": "Eg", "relative_intensity": null, "raman_active": true, "kinetic_energy": "Cl 100%", "motion": "turns PtCl₄ groups"}, {"frequency_cm-1": 93, "symmetry": "Eu (⊥ c)", "relative_intensity": 68, "raman_active": false, "kinetic_energy": "K 70%, Pt 20%"}, {"frequency_cm-1": 102, "symmetry": "A2u (∥ c)", "relative_intensity": 21, "raman_active": false, "kinetic_energy": "K 52%, Pt 43%"}, {"frequency_cm-1": 105, "symmetry": "A2g", "relative_intensity": null, "raman_active": false, "kinetic_energy": "Cl 100%", "motion": "turns PtCl₄ groups"}, {"frequency_cm-1": 118, "symmetry": "B2u", "relative_intensity": null, "raman_active": false, "kinetic_energy": "K 100%"}, {"frequency_cm-1": 119, "symmetry": "Eu (⊥ c)", "relative_intensity": 30, "raman_active": false, "kinetic_energy": "K 99%"}, {"frequency_cm-1": 126, "symmetry": "B1u", "relative_intensity": null, "raman_active": false, "kinetic_energy": "Cl 100%", "motion": "bends PtCl₄ groups"}, {"frequency_cm-1": 172, "symmetry": "A2u (∥ c)", "relative_intensity": 59, "raman_active": false, "kinetic_energy": "Cl 61%, K 29%", "motion": "bends PtCl₄ groups"}, {"frequency_cm-1": 199, "symmetry": "Eu (⊥ c)", "relative_intensity": 38, "raman_active": false, "kinetic_energy": "Cl 84%", "motion": "bends PtCl₄ groups"}, {"frequency_cm-1": 201, "symmetry": "B1g", "relative_intensity": null, "raman_active": true, "kinetic_energy": "Cl 100%", "motion": "bends PtCl₄ groups"}, {"frequency_cm-1": 303, "symmetry": "B2g", "relative_intensity": null, "raman_active": true, "kinetic_energy": "Cl 100%", "motion": "stretches Pt–Cl antisymmetrically"}, {"frequency_cm-1": 315, "symmetry": "Eu (⊥ c)", "relative_intensity": 100, "raman_active": false, "kinetic_energy": "Cl 72%, Pt 28%", "motion": "stretches Pt–Cl antisymmetrically"}, {"frequency_cm-1": 330, "symmetry": "A1g", "relative_intensity": null, "raman_active": true, "kinetic_energy": "Cl 100%", "motion": "stretches Pt–Cl symmetrically"}]}, "ground_state": {"method": "r²SCAN+rVV10", "program": "dft", "energy_above_hull_meV_per_atom": 16, "magnetic_order": "none"}, "notes_on_the_results": {"notes": ["By symmetry, the optical modes are A1g + B1g + B2g + Eg, seen in Raman spectra alone; 2A2u + 4Eu, seen in infrared spectra alone; and A2g + B1u + B2u, seen in neither.", "The Born charges, as means over directions and each element's atoms, are 1.17 for K, 0.60 for Pt and −0.73 for Cl. A line's dipole needn't follow from the mean Born charges, since their principal values run from 0.67 to 1.58 for K, from −0.28 to 1.04 for Pt and from −1.14 to −0.51 for Cl."]}, "run_times": {"this_property": ["r²SCAN+rVV10 finite-difference Γ-point phonons with their ground state (7 atoms, 72 k-points): 14 s on 16 vCPUs (AMD EPYC).", "r²SCAN DFPT permittivity and Born charges with their ground state (7 atoms, 72 k-points, further k-points of its own for the field's response): 14 s on 4 vCPUs (AMD EPYC).", "Together these used 4.7 vCPU-minutes."]}}